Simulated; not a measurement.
{"formula": "K2Y4Cu4Se9", "space_group": "C2/m", "property": "relaxed structure and formation energy", "method": {"name": "r²SCAN", "program": "dft", "known_error": "On compounds other than oxides and halides in our tests, it missed measured formation enthalpies by 0.06 eV per atom and volumes by 1.6% on average. Its competing phases and elements may have used one too. Put on one zero, their energies agreed within 0.13 meV per atom in nine of ten, but about one magnetic run in fifty ended in another state."}, "notes": ["A learned potential took the relaxation's first steps, and DFT finished it. No distortion of lower symmetry was looked for, except any that an order of spins or orbitals brings, so the crystal may be unstable against one.", "The hull is built from a list of measured and predicted phases of these elements, in the same method. Most of those were relaxed by a learned potential and then loosely by DFT, which in a few left the potential's cell as it was.", "In our tests the cohesive energies of 22 transition metals missed by 0.4 eV per atom on average, and a compound carries its elements' errors in proportion.", "A label such as Y1 counts that element's sites, in the structure's order.", "Our list of phases has no other structure of this formula, so none was compared.", "r²SCAN puts Cu's and Ag's filled d levels too high, so such a compound's gap is typically 0.6 to 1.1 eV too narrow, and can close."], "values": {"formation_energy_eV_per_atom": -1.506, "energy_above_hull_meV_per_atom": 6, "cohesive_energy_eV_per_atom": 4.48, "band_gap_eV": 0.95, "gap_is_direct": false, "least_direct_gap_eV": 1.09, "density_g_per_cm3": 5.11, "volume_Å3_per_atom": 23.91, "magnetic_order": "none", "dimensions_of_bonding": 3, "is_polar": false, "nearest_neighbours_Å": {"Cu–Se": 2.44, "Y–Se": 2.8, "K–Se": 3.27}, "neighbours": {"K": "8 Se (7 at 3.27 to 3.49 and 1 at 4.00 Å) and 3 Cu (2 at 3.82 and 1 at 3.90 Å) [1 more Se at 4.55 Å]", "Y1": "6 Se (1 at 2.81, 3 at 2.84 and 2 at 2.92 Å) and 5 Cu (2 at 3.31, 2 at 3.36 and 1 at 3.38 Å) [YSe₆ octahedron, angles 87 to 93°]", "Y2": "6 Se at 2.80 to 2.93 Å [YSe₆ octahedron, angles 85 to 95°]", "Cu1": "4 Se (2 at 2.44, 1 at 2.47 and 1 at 2.61 Å) and 4 Y (2 at 3.36 and 2 at 3.39 Å) [CuSe₄ tetrahedron, angles 108 to 114°]", "Cu2": "4 Se (2 at 2.45, 1 at 2.50 and 1 at 2.56 Å), 1 Cu at 2.56 Å and 3 Y (2 at 3.31 and 1 at 3.38 Å) [CuSe₄ tetrahedron, angles 101 to 119°]", "Se1": "4 Y at 2.93 Å and 2 K at 4.00 Å", "Se2": "2 Cu at 2.45 Å (113° apart), 3 Y (1 at 2.84 and 2 at 2.92 Å) and 1 K at 3.27 Å", "Se3": "1 Cu at 2.47 Å, 3 Y (2 at 2.85 and 1 at 2.90 Å) and 2 K at 3.30 Å", "Se4": "2 Cu at 2.44 Å (114° apart), 2 Y at 2.80 and 2.81 Å and 2 K at 3.30 Å", "Se5": "3 Cu (1 at 2.50, 1 at 2.56 and 1 at 2.61 Å), 2 Y at 2.84 Å and 2 K at 3.49 Å"}, "lowest_mixture_of_other_formulas": [{"formula": "KY2CuSe4", "space_group": "Cmcm", "share_of_atoms": 0.842, "formation_energy_eV_per_atom": -1.766, "structure_is_by_analogy": true}, {"formula": "Cu3Se2", "space_group": "P-42_1m", "share_of_atoms": 0.132, "formation_energy_eV_per_atom": -0.191, "structure_is_from": "the Materials Project"}, {"formula": "Cu", "share_of_atoms": 0.026}], "energy_above_that_mixture_meV_per_atom": 6}, "structure": {"cell": {"a": 14.247, "b": 4.1, "c": 16.479, "beta": 109.28}, "sites": [["K", "4i", 0.0321, 0, 0.7679], ["Y", "4i", 0.2333, 0, 0.6041], ["Y", "4i", 0.3449, 0, 0.9445], ["Cu", "4i", 0.2405, 0, 0.2285], ["Cu", "4i", 0.4274, 0, 0.5295], ["Se", "2a", 0, 0, 0], ["Se", "4i", 0.1348, 0, 0.4238], ["Se", "4i", 0.3018, 0, 0.105], ["Se", "4i", 0.3548, 0, 0.7777], ["Se", "4i", 0.392, 0, 0.3704]], "relaxed_in": "r²SCAN", "before_relaxation": {"source": "a calculated one from the Materials Project", "space_group": "C2/m", "cell": {"a": 14.358, "b": 4.123, "c": 16.556, "beta": 109.39}, "sites": [["K", "4i", 0.0327, 0, 0.769], ["Y", "4i", 0.2319, 0, 0.603], ["Y", "4i", 0.3449, 0, 0.9441], ["Cu", "4i", 0.24, 0, 0.2286], ["Cu", "4i", 0.4252, 0, 0.5291], ["Se", "2a", 0, 0, 0], ["Se", "4i", 0.1346, 0, 0.422], ["Se", "4i", 0.3019, 0, 0.1048], ["Se", "4i", 0.3556, 0, 0.7774], ["Se", "4i", 0.3929, 0, 0.3704]]}}, "notes_on_the_results": {"notes": ["Through its 6 Se, Y1 shares edges with 4 Y and 5 Cu, and corners with 1 Y (Y–Se–Y 142°) and 4 Cu. Through its 6 Se, Y2 shares edges with 5 Y and 2 Cu, and corners with 3 Y (Y–Se–Y 142 to 180°) and 1 Cu. Through its 4 Se, Cu1 shares edges with 4 Y, and corners with 1 Y and 4 Cu (Cu–Se–Cu 114 to 160°). Through its 4 Se, Cu2 shares edges with 3 Y and 1 Cu, and corners with 4 Y and 4 Cu (Cu–Se–Cu 113 to 160°). That count leaves out K.", "The formation energy is relative to bcc K, hcp Y (ferromagnetic in r²SCAN, unlike the real metal; the moments lower that metal by about 40 meV per Y atom), fcc Cu and trigonal Se.", "The relaxed crystal is itself among the listed phases, one from the Materials Project, and the Materials Project or the COD lists a sample in its space group.", "No moments survive from a start with parallel spins.", "The band gap is indirect, from Γ to the zone-boundary point k = (1, 0, 0). The least direct gap lies at the zone-boundary point k = (1, 0, 0). Here k is in the reciprocal axes of the conventional cell."]}, "run_times": {"relaxation_and_ground_state": ["r²SCAN single point (19 atoms, 36 k-points, spin-polarised): 28 s on 4 vCPUs (AMD EPYC 9R45).", "r²SCAN single point (19 atoms, 108 k-points): 18 s on 16 vCPUs (Intel Xeon).", "r²SCAN relaxation (19 atoms, 54 k-points, 5 steps): 4 s on one H100 GPU.", "r²SCAN single point with band energies (19 atoms, 60 k-points, bands at 112 k-points): 20 s on 16 vCPUs (AMD EPYC).", "r²SCAN single point with band energies (19 atoms, 60 k-points, bands at 10 k-points): 21 s on 4 vCPUs (Intel Xeon 6975P-C).", "Together these used 13 vCPU-minutes and 4 s of an H100."]}}